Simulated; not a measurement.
{"formula": "BaGe2", "space_group": "I4_1/amd", "property": "relaxed structure and ground state", "method": {"name": "r²SCAN", "program": "dft", "in_general": "The crystal is relaxed with density functional theory in a plane-wave PAW code, using r²SCAN, a meta-GGA functional, with spin. DFT starts from a learned potential's guess (PET-MAD or PET-OMat) where that lies near the starting structure, and from the starting structure too where the guess goes far. A few collinear magnetic orders are tried wherever a moment survives, and the relaxation keeps the starting symmetry unless such an order lowers it. All this is at 0 K, for perfectly ordered crystals, without zero-point energy, spin–orbit coupling, a Hubbard U or long-range dispersion forces."}, "values": {"volume_Å3_per_atom": 28.19, "density_g_per_cm3": 5.55, "formation_energy_eV_per_atom": -0.582, "cohesive_energy_eV_per_atom": 3.85, "band_gap_eV": 0.0, "magnetic_order": "none"}, "structure": {"origin_choice": 2, "cell": {"a": 4.793, "c": 14.722}, "sites": [["Ba", "4a", 0, 0.75, 0.125], ["Ge", "8e", 0, 0.25, 0.292]], "relaxed_in": "r²SCAN", "starting_structure": "a measured one from the Crystallography Open Database", "before_relaxation": {"space_group": "I4_1/amd", "origin_choice": 2, "cell": {"a": 4.769, "c": 14.737}, "sites": [["Ba", "4a", 0, 0.75, 0.125], ["Ge", "8e", 0, 0.25, 0.2918]]}}, "measured": ["Measured at an unlisted temperature: a = 4.769 Å and c = 14.737 Å (Zeitschrift für Naturforschung B 35, 397, 1980; COD 7221343). That crystal was made under high pressure. The relaxed volume is 0.9% larger. In the measured cell, the relaxed fractional coordinates put every atom within 0.01 Å of its measured place."], "notes_on_the_results": {"notes": ["Relaxed BaGe₂: space group I4_1/amd, 6 atoms in the primitive cell, 28.19 Å³ per atom, 5.55 g/cm³", "Neighbours: Ba has 12 Ge (4 at 3.43 and 8 at 3.60 Å). Ge has 3 Ge (1 at 2.44 and 2 at 2.70 Å) and 6 Ba (2 at 3.43 and 4 at 3.60 Å).", "Formation energy: −0.582 eV per atom, from bcc Ba (space group Im-3m) and Ge (space group Fd-3m).", "Magnetism: no moments survive from a start with parallel spins.", "Band gap (r²SCAN): none, so it is a metal. The density of states at the Fermi level, averaged over about 0.1 eV, is 0.37 per eV per atom."]}, "run_times": {"this_calculation": ["r²SCAN single point, 4 runs (6 atoms): from 5 s (243 k-points, light settings) to 10 s (512 k-points) on 4 vCPUs (AMD EPYC), summing to 29 s.", "r²SCAN relaxation (6 atoms, 243 k-points, 4 steps): 10 s on 4 vCPUs (AMD EPYC).", "r²SCAN single point with band energies (6 atoms, 256 k-points, bands at 128 k-points): 13 s on 4 vCPUs (AMD EPYC).", "Together these used 3.5 vCPU-minutes."]}}